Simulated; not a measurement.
{"formula": "Sc4GeBr6", "space_group": "Pbam", "property": "electric field gradients and quadrupole couplings", "method": {"name": "r²SCAN+rVV10", "program": "dft", "known_error": "In our tests on 74 crystals, 83 quadrupole couplings of various elements lay typically 10% from the measured ones, and within 25% four times in five, though small ones can be far off."}, "notes": ["The gradients are for atoms at rest. Vzz is the tensor's principal value of largest size. A coupling is the size of eQVzz/h, for the isotope's tabulated quadrupole moment Q (Stone, IAEA, INDC(NDS)-0833, 2021). A site's number counts its element's sites in the structure's order."], "caution": "Some of these results are doubtful; see the notes after them.", "values": {"sites": {"Sc1": {"Vzz_1e21_V_per_m2": -3.06, "asymmetry": 0.01, "isotope": "45Sc", "quadrupole_coupling_size_MHz": 16.3, "highest_NQR_line_MHz": 3.49}, "Sc2": {"Vzz_1e21_V_per_m2": 2.71, "asymmetry": 0.01, "isotope": "45Sc", "quadrupole_coupling_size_MHz": 14.4, "highest_NQR_line_MHz": 3.08}, "Ge": {"Vzz_1e21_V_per_m2": -1.88, "asymmetry": 0.4, "isotope": "73Ge", "quadrupole_coupling_size_MHz": 8.9, "highest_NQR_line_MHz": 1.46}, "Br1": {"Vzz_1e21_V_per_m2": -14.4, "asymmetry": 0.85, "Vzz_axis": "at 83° to its shortest bond (to Sc)", "isotope": "79Br", "quadrupole_coupling_size_MHz": 108, "highest_NQR_line_MHz": 60.0}, "Br2": {"Vzz_1e21_V_per_m2": -2.38, "asymmetry": 0.28, "Vzz_axis": "towards a neighbouring Sc", "isotope": "79Br", "quadrupole_coupling_size_MHz": 17.7, "highest_NQR_line_MHz": 8.99}, "Br3": {"Vzz_1e21_V_per_m2": -2.33, "asymmetry": 0.14, "Vzz_axis": "towards a neighbouring Sc", "isotope": "79Br", "quadrupole_coupling_size_MHz": 17.4, "highest_NQR_line_MHz": 8.74}}}, "structure": {"cell": {"a": 12.507, "b": 13.184, "c": 3.82}, "sites": [["Sc", "4g", 0.1239, 0.1558, 0], ["Sc", "4h", 0.1151, 0.9174, 0.5], ["Ge", "2a", 0, 0, 0], ["Br", "4g", 0.2465, 0.8292, 0], ["Br", "4h", 0.0093, 0.2575, 0.5], ["Br", "4h", 0.2416, 0.5798, 0.5]], "relaxed_in": "r²SCAN+rVV10", "starting_structure": "a guess, made by putting other elements into another crystal's structure, and relaxing or resizing it with learned potentials"}, "ground_state": {"method": "r²SCAN+rVV10", "program": "dft", "energy_above_hull_meV_per_atom": 0, "magnetic_order": "none"}, "notes_on_the_results": {"notes": ["By Löwdin's projections, Br1's p orbital along the axis of Vzz holds 1.91 electrons, and the two across it 1.78 each on average; Br2's p orbital along the axis of Vzz holds 1.81 electrons, and the two across it 1.79 each on average; Br3's p orbital along the axis of Vzz holds 1.81 electrons, and the two across it 1.79 each on average. These counts move charge from anions to cations, so they compare only between sites with like neighbours, and to about 0.03 electron. In our tests an imbalance of under 0.2 electron followed the gradient poorly.", "At Sc1, Sc2 and Ge, a coarser mesh of k-points may change the gradient by up to a quarter, or by 0.04 × 10²¹ V/m² where it is small.", "Where the asymmetry is near 1, Vzz's sign and axis say little."]}, "run_times": {"this_property": ["r²SCAN+rVV10 single point with electric field gradients, 2 runs (22 atoms): 11 s (144 k-points) and 57 s (312 k-points) on 16 vCPUs.", "r²SCAN+rVV10 single point (22 atoms, 144 k-points): 31 s on 16 vCPUs (Intel Xeon).", "Together these used 26 vCPU-minutes."]}}